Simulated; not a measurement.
{"formula": "Sr2Pd3Zn", "space_group": "P6_3/mmc", "property": "relaxed structure and formation energy", "method": {"name": "r²SCAN", "program": "dft", "known_error": "On alloys and other crystals with few anions or none in our tests, it missed measured formation enthalpies by 0.05 eV per atom and volumes by 1.5% on average. Its competing phases and elements may have used any of our builds. Put on one zero, their energies agreed within 0.13 meV per atom in nine of ten, but about one magnetic run in fifty ended in another state."}, "notes": ["A learned potential took the relaxation's first steps, and DFT finished it. No distortion of lower symmetry was looked for, except any that an order of spins or orbitals brings, so the crystal may be unstable against one.", "The hull is built from a list of measured and predicted phases of these elements, in the same method. Most of those were relaxed by a learned potential and then loosely by DFT, which in a few left the potential's cell as it was.", "In our tests the cohesive energies of 22 transition metals missed by 0.4 eV per atom on average, and a compound carries its elements' errors in proportion.", "The states at the Fermi level are averaged over about 0.1 eV.", "The formation energy is relative to fcc Sr (ferromagnetic in r²SCAN, unlike the real metal; the moments lower that metal by about 8 meV per Sr atom), fcc Pd (ferromagnetic in r²SCAN, unlike the real metal; the moments lower that metal by about 10 meV per Pd atom) and hcp Zn.", "Our list of phases has no other structure of this formula, so none was compared."], "values": {"formation_energy_eV_per_atom": -0.614, "energy_above_hull_meV_per_atom": 31, "cohesive_energy_eV_per_atom": 3.51, "band_gap_eV": 0.0, "states_at_fermi_level_per_eV_per_atom": 0.39, "unenhanced_sommerfeld_coefficient_mJ_per_K2_per_mol_of_atoms": 0.91, "density_g_per_cm3": 7.58, "volume_Å3_per_atom": 20.45, "magnetic_order": "none", "dimensions_of_bonding": 3, "is_polar": false, "nearest_neighbours_Å": {"Pd–Zn": 2.7, "Sr–Pd": 3.17}, "neighbours": {"Sr": "9 Pd (3 at 3.17 and 6 at 3.29 Å), 4 Sr (1 at 3.24 and 3 at 3.48 Å) and 3 Zn at 3.35 Å", "Pd": "2 Zn at 2.70 Å, 4 Pd (2 at 2.83 and 2 at 2.91 Å) and 6 Sr (2 at 3.17 and 4 at 3.29 Å) [icosahedron]", "Zn": "6 Pd at 2.70 Å and 6 Sr at 3.35 Å [icosahedron]"}, "lowest_mixture_of_other_formulas": [{"formula": "SrPd2Zn", "space_group": "R-3m", "share_of_atoms": 0.667, "formation_energy_eV_per_atom": -0.665, "structure_is_by_analogy": true}, {"formula": "SrPd", "space_group": "Cmcm", "share_of_atoms": 0.333, "formation_energy_eV_per_atom": -0.606, "structure_is_from": "the Materials Project"}], "energy_above_that_mixture_meV_per_atom": 31}, "structure": {"cell": {"a": 5.734, "c": 8.618}, "sites": [["Sr", "4f", "1/3", "2/3", 0.0621], ["Pd", "6h", 0.8355, 0.671, 0.25], ["Zn", "2a", 0, 0, 0]], "relaxed_in": "r²SCAN", "before_relaxation": {"source": "a calculated one from the Alexandria database", "space_group": "P6_3/mmc", "cell": {"a": 5.798, "c": 8.671}, "sites": [["Sr", "4f", "1/3", "2/3", 0.0616], ["Pd", "6h", 0.8349, 0.6698, 0.25], ["Zn", "2a", 0, 0, 0]]}}, "notes_on_the_results": {"notes": ["The relaxed crystal is itself among the listed phases, one from Alexandria.", "No lower state came from starting with parallel or opposed spins."]}, "run_times": {"relaxation_and_ground_state": ["The learned potential PET-MAD, first guess at the structure, which DFT may not use (12 atoms): 9 s on 4 vCPUs (AMD EPYC).", "r²SCAN single point, 9 runs (12 atoms): from 9 s (144 k-points, light settings) to 18 s (144 k-points, spin-polarised, light settings) on 4 vCPUs (AMD EPYC), summing to 2.0 min.", "r²SCAN single point, 2 runs (24 atoms, 72 k-points, spin-polarised, light settings): 18 to 22 s each on 16 vCPUs (AMD EPYC).", "r²SCAN relaxation (12 atoms, 245 k-points, 4 steps): 8 s on 16 vCPUs (AMD EPYC).", "r²SCAN single point with band energies (12 atoms, 245 k-points, bands at 95 k-points): 12 s on 16 vCPUs (AMD EPYC).", "Together these used 25 vCPU-minutes."]}}